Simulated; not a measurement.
{"formula": "AgAu2Sn6", "space_group": "C2/m", "property": "Mössbauer parameters", "of": {"nucleus": "119Sn"}, "method": {"name": "r²SCAN", "program": "dft", "known_error": "In our tests its isomer shifts missed 27 measured ones by 0.12 mm/s on average, and its splittings were typically a quarter off, and too large for tin(II)."}, "notes": ["The parameters are for atoms at rest. Velocities are for the γ ray of 23.87 keV. The splitting has the sign of eQVzz, for the excited level's tabulated quadrupole moment Q of −132 mb (Stone, IAEA, INDC(NDS)-0833, 2021). A site's number counts its element's sites in the structure's order.", "The isomer shift is against CaSnO₃ or SnO₂, from the density at the nucleus by a straight line that is fitted to the measured shifts of 27 sites. How well it ranks similar crystals hasn't been tested.", "Spin–orbit coupling is left out, which can move the gradients at and beside Au and Sn. In our tests it moved some heavy elements' by next to nothing, and Bi's in Bi₂Se₃ by over half.", "Where the asymmetry is near 1, the signs and Vzz's axis say little.", "The remaining notes are on the crystal's structure and ground state.", "r²SCAN puts grey tin, the reference for Sn, about 0.1 eV per atom too far below white tin, the metal (against the real difference in Mehl et al., arXiv:2010.07168). So a metal's formation energy can be about 0.1 eV too high for each Sn atom, as our fit to measured intermetallics also finds, with a wide scatter. That changes its energy above the hull only where elemental Sn is a competing phase."], "caution": "The crystal's structure or ground state is in some doubt; see the notes after the results.", "values": {"sites": {"Sn1": {"isomer_shift_mm_per_s": 2.32, "quadrupole_splitting_mm_per_s": 0.43, "Vzz_1e21_V_per_m2": 4.57, "asymmetry": 0.97}, "Sn2": {"isomer_shift_mm_per_s": 2.45, "quadrupole_splitting_mm_per_s": 0.86, "Vzz_1e21_V_per_m2": -10.0, "asymmetry": 0.43, "Vzz_axis": "along its bonds to Ag and Sn"}, "Sn3": {"isomer_shift_mm_per_s": 2.27, "quadrupole_splitting_mm_per_s": -0.49, "Vzz_1e21_V_per_m2": 5.71, "asymmetry": 0.51, "Vzz_axis": "at 69° to its shortest bond (to Au)"}}, "mean_isomer_shift_mm_per_s": 2.35}, "structure": {"cell": {"a": 14.13, "b": 4.973, "c": 9.225, "beta": 135.66}, "sites": [["Ag", "2a", 0, 0, 0], ["Au", "4i", 0.3486, 0, 0.7874], ["Sn", "4i", 0.1201, 0, 0.723], ["Sn", "4i", 0.2808, 0, 0.4069], ["Sn", "4i", 0.4295, 0, 0.1726]], "relaxed_in": "r²SCAN", "starting_structure": "a calculated one from the Alexandria database"}, "ground_state": {"method": "r²SCAN", "program": "dft", "energy_above_hull_meV_per_atom": 84, "magnetic_order": "none"}, "notes_on_the_results": {"notes": ["At Sn1 the asymmetry is so near 1 that the quadrupole splitting and Vzz have no sign.", "By Löwdin's projections, Sn1's valence shell holds 1.50 s and 2.54 p electrons, of which the p orbital along the axis of Vzz holds 0.86 electrons, and the two across it 0.84 each on average; Sn2's valence shell holds 1.65 s and 2.62 p electrons, of which the p orbital along the axis of Vzz holds 0.96 electrons, and the two across it 0.83 each on average; Sn3's valence shell holds 1.52 s and 2.65 p electrons, of which the p orbital along the axis of Vzz holds 0.81 electrons, and the two across it 0.92 each on average. These counts move charge from anions to cations, so they compare only between sites with like neighbours, and to about 0.03 electron. In our tests an imbalance of under 0.2 electron followed the gradient poorly. In a few test crystals an s electron was worth about +3.6 mm/s of shift, and a p electron −0.4.", "The remaining notes are on the crystal's structure and ground state.", "The crystal's relaxation moved far from the starting structure."]}, "run_times": {"this_property": ["r²SCAN single point with electric field gradients, 2 runs (9 atoms): 25 s (900 k-points) and 30 s (1,944 k-points) on 16 vCPUs.", "r²SCAN single point (9 atoms, 400 k-points): 20 s on 16 vCPUs (Intel Xeon).", "Together these used 20 vCPU-minutes."]}}